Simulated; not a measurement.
{"formula": "Bi2Cu2HfO4Se2", "space_group": "I4/mmm", "property": "refractive index and optical absorption", "method": {"name": "r²SCAN by independent particles, moved to HSE06's gap, without excitons, local fields, phonons or spin–orbit coupling", "program": "dft", "known_error": "In our tests on 54 crystals with direct gaps over 1.2 eV, it missed the refractive index measured below the gap by 3% on average, while Abbe numbers were about a quarter too high, and absorption near the edge was often only half the measured."}, "notes": ["If p, d or f levels of Bi form a band edge, spin–orbit coupling mixes them, which can shrink the spread between polarisations.", "The onsets share the error of HSE06's gap. In our tests on 56 compounds of Tl, Pb or Bi, HSE06 without spin–orbit coupling missed the measured gap by 0.5 eV on average, and was usually too wide.", "The remaining notes are on the crystal's structure and ground state.", "r²SCAN binds monovalent Cu in oxides too weakly against divalent Cu and the metal, by about 0.1 eV for each Cu atom in our test against measurement. So it makes Cu₂O unstable against CuO and Cu, though the real one is stable.", "The ground state's two gaps alone don't show whether spin–orbit coupling has inverted the bands.", "r²SCAN puts Cu's and Ag's filled d levels too high, so such a compound's gap is typically 0.8 to 1.5 eV too narrow, and can close.", "With spin–orbit coupling a gap in r²SCAN is usually too narrow, unless the bands are inverted, so it needn't be nearer the real one than the gap without."], "caution": "Some of these results are doubtful; see the notes after them.", "values": {"refractive_index_at_long_wavelengths": 3.11, "electronic_permittivity": 9.68, "refractive_index_at_589_nm": 3.71, "refractive_index_at_589_nm_by_polarisation": {"across c": 3.76, "along c": 3.64}, "birefringence_at_long_wavelengths": 0.002, "birefringence_at_589_nm": 0.118, "abbe_number": null, "onset_of_direct_absorption_at_1_per_μm_eV": 1.61, "onset_above_band_gap_eV": 0.39, "onset_of_direct_absorption_at_10_per_μm_eV": 2.26, "direct_absorption_at_589_nm_per_μm": 7.3, "efficiency_of_an_ideal_solar_cell_0.5_μm_thick_by_direct_absorption_percent": 20.4}, "structure": {"cell": {"a": 3.758, "c": 23.86}, "sites": [["Bi", "4e", 0, 0, 0.393], ["Cu", "4d", 0, 0.5, 0.25], ["Hf", "2a", 0, 0, 0], ["O", "8g", 0, 0.5, 0.0517], ["Se", "4e", 0, 0, 0.1813]], "relaxed_in": "r²SCAN", "starting_structure": "a calculated one from the Alexandria database"}, "ground_state": {"method": "r²SCAN", "program": "dft", "energy_above_hull_meV_per_atom": 64, "magnetic_order": "none"}, "notes_on_the_results": {"notes": ["Every transition is moved up by 0.60 eV, which makes the least direct gap 1.58 eV, as in HSE06. The band gap in HSE06 is 1.22 eV, and without phonons nothing is absorbed between the two.", "The transition across r²SCAN's least direct gap, at Γ, is allowed: its Kane energy 2|p|²/m is 2.00 eV, as a mean over polarisations (3.0 across c and 0.00 along c). That is summed over the 2 transitions within about 0.03 eV of the lowest.", "Some polarisation reaches 1 per μm at 1.59 eV, and at 2.02 eV all of them do, a spread of 0.43 eV. By axis, it is first reached at 1.59 eV across c and 2.02 eV along c.", "Up to 9 eV, the mean ε₂, smoothed by 0.1 eV, has peaks of 7.9 at 2.7 eV, 11 at 3.7 eV and 13 at 6.3 eV.", "Light of 589 nm lies above the direct gap, so the index there is the real part of a complex one, which we haven't tested and which can change fast with the wavelength. The mean index rises by 0.3535 from 656 to 486 nm, for an Abbe number of 7.7, which doesn't count, since the crystal absorbs at or near those wavelengths.", "Sunlight (AM1.5G) offers 39.2 mA/cm² above the band gap of 1.22 eV, of which a film 500 nm thick on a mirror, with no reflection at its front, absorbs 24.4 by direct transitions. With only the radiative loss of a perfect absorber with that gap, a film's efficiency would be 20.4%. With so indirect a gap a real film also absorbs with a phonon's help, as silicon does, and could be far more efficient.", "Spin–orbit coupling, which is left out, narrows the least direct gap by 0.49 eV, and may move the onsets by as much. The absorption at 589 nm could then be much stronger. A solar cell's efficiency could be far from this one."]}, "run_times": {"this_property": ["HSE06 single point with band energies (11 atoms, 147 k-points, bands at 4 k-points): 46 s on 16 vCPUs (Intel Xeon).", "r²SCAN single point with independent-particle optics (11 atoms, 200 k-points, 116 bands, k·p interpolation between the k-points): 87 s on 4 vCPUs (Intel Xeon).", "r²SCAN single point with independent-particle optics (11 atoms, 200 k-points, 1 k-point for the optics, 20 empty bands): 34 s on 4 vCPUs (Intel Xeon).", "Together these used 20 vCPU-minutes."]}}